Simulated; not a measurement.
{"formula": "V2Ir2GeSi", "space_group": "Pm", "property": "Bader charges", "method": {"name": "r²SCAN, with Bader's analysis of the density", "program": "our DFT code", "known_error": "In our tests on over 100 crystals, our DFT code's and VASP's mean charges of an element differed by 0.01 e in the median, and by about 0.3 e at most, in perchlorates, where our DFT code's match a calculation with all the electrons."}, "notes": ["Sites are numbered by element in the order of the structure's list, and are given only where an element's atoms differ by 0.05 e or more.", "A Bader charge is not an oxidation state: in a salt it's usually smaller, and in an alloy it also counts how the atoms share the space.", "Our own script averages the atoms' charges, and gives any maximum of the density on a bond between two like atoms of a non-metal or metalloid to those atoms.", "The values leave out spin–orbit coupling.", "The remaining notes are on the crystal's structure and ground state.", "In an intermetallic compound, boride, carbide or silicide of a transition metal, the gap in r²SCAN can be too wide as well as too narrow."], "values": {"mean_charges_e": {"V": 1.31, "Ir": -1.71, "Ge": 0.16, "Si": 0.65}, "charges_of_unlike_sites_e": {"Ir1": -1.81, "Ir2": -1.81, "Ir3": -1.49, "Ir4": -1.72, "Ir5": -1.61, "Ir6": -1.81, "Ir7": -1.72, "Ir8": -1.72}, "mean_basin_volumes_Å3": {"V": 10.1, "Ir": 23.0, "Ge": 15.9, "Si": 13.3}}, "structure": {"cell": {"a": 9.967, "b": 4.066, "c": 9.972, "beta": 109.44}, "sites": [["V", "1a", 0, 0, 0], ["V", "1a", 0.2478, 0, 0.7504], ["V", "1a", 0.4976, 0, 0.4963], ["V", "1a", 0.7503, 0, 0.2491], ["V", "1b", 0.124, 0.5, 0.3727], ["V", "1b", 0.3738, 0.5, 0.1236], ["V", "1b", 0.6251, 0.5, 0.875], ["V", "1b", 0.8726, 0.5, 0.6241], ["Ir", "1a", 0.0011, 0, 0.2465], ["Ir", "1a", 0.246, 0, 0.9994], ["Ir", "1a", 0.499, 0, 0.7491], ["Ir", "1a", 0.7437, 0, 0.4947], ["Ir", "1b", 0.1223, 0.5, 0.6287], ["Ir", "1b", 0.3727, 0.5, 0.3681], ["Ir", "1b", 0.6294, 0.5, 0.1278], ["Ir", "1b", 0.8776, 0.5, 0.8779], ["Ge", "1a", 0.4995, 0, 0.0001], ["Ge", "1a", 0.7495, 0, 0.749], ["Ge", "1a", 0.9978, 0, 0.4983], ["Ge", "1b", 0.3723, 0.5, 0.622], ["Si", "1a", 0.249, 0, 0.2478], ["Si", "1b", 0.1239, 0.5, 0.8756], ["Si", "1b", 0.6232, 0.5, 0.3726], ["Si", "1b", 0.8759, 0.5, 0.1248]], "relaxed_in": "r²SCAN", "starting_structure": "a calculated one from the Open Quantum Materials Database"}, "ground_state": {"method": "r²SCAN", "program": "our DFT code", "energy_above_hull_meV_per_atom": 30, "magnetic_order": "none"}, "run_times": {"this_property": ["Our DFT code, r²SCAN single point with Bader charges (24 atoms, 100 k-points): 49 s on 16 vCPUs (AMD EPYC)."]}}